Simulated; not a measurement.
{"formula": "LaNiRhAs2", "space_group": "P4/nmm", "property": "plasma frequency and Fermi velocity", "method": {"name": "r²SCAN", "program": "The DFT code and BoltzTraP2 26.3.1", "known_error": "In our tests on 28 metals, its plasma frequencies missed the measured ones by 13% in the median and were mostly too high, most of all in the magnets Fe and FeSn, at 1.7 and 2.6 times the measured."}, "notes": ["BoltzTraP2 interpolated the bands from 1874 irreducible k-points. The sums over the Fermi surface are at 300 K, without spin–orbit coupling. The plasma frequency is Drude's, unscreened. All electrons are taken to have one mean free path λ, which isn't calculated. Correlations that make electrons heavier are left out.", "These are the figures of the magnetic order that is given, and can change much with that order."], "caution": "The crystal's structure or ground state is in some doubt; see the notes after the results.", "values": {"plasma_frequency_eV": 2.51, "rms_fermi_velocity_1e5_m_per_s": 4.1, "resistivity_times_mean_free_path_1e-16_ohm_m2": 37.3, "lowest_plasma_frequency_eV": 2.4, "highest_plasma_frequency_eV": 2.56, "resistivity_times_mean_free_path_along_best_axis_1e-16_ohm_m2": 33.7, "resistivity_times_mean_free_path_along_worst_axis_1e-16_ohm_m2": 47.3}, "structure": {"origin_choice": 2, "cell": {"a": 4.265, "c": 9.704}, "sites": [["La", "2c", 0.25, 0.25, 0.2564], ["Ni", "2c", 0.25, 0.25, 0.6115], ["Rh", "2a", 0.75, 0.25, 0], ["As", "2b", 0.75, 0.25, 0.5], ["As", "2c", 0.25, 0.25, 0.8575]], "relaxed_in": "r²SCAN", "starting_structure": "a calculated one from the Open Quantum Materials Database"}, "ground_state": {"method": "r²SCAN", "program": "dft", "energy_above_hull_meV_per_atom": 0, "magnetic_order": "antiferromagnetic", "kind_of_order_is_decided_in_this_method": false}, "notes_on_the_results": {"notes": ["The plasma frequency is 2.56 eV in the ab plane and 2.40 along c, with a root mean square of 2.51. On their own k-mesh, these sums have 0.25 states per eV and atom at the Fermi level.", "The resistivity times λ is 33.7 × 10⁻¹⁶ Ω m² in the ab plane and 47.3 along c, with a harmonic mean of 37.3.", "The remaining notes are on the crystal's structure and ground state.", "The magnetic order is undecided, since the lowest states are too close to rank with confidence. DFT often gives a metal weak moments that the real one lacks, so this one's may not be real.", "In its magnetic order, a distortion strains the crystal by up to 0.3%, which is averaged out in the structure that is given."]}, "run_times": {"this_property": ["r²SCAN single point with band energies, 14 runs (20 atoms, 256 k-points, spin-polarised): from 59 s (bands at 48 k-points) to 3.4 min (bands at 375 k-points) on 16 vCPUs (AMD EPYC), summing to 34 min.", "BoltzTraP2, band interpolation and Boltzmann transport, 5 runs (20 atoms, 16 bands): from 3 s (48 irreducible k-points) to 19 s (1,874 irreducible k-points) on 4 vCPUs (AMD EPYC), summing to 35 s.", "Together these used 9.2 vCPU-hours."]}}